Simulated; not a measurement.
{"formula": "ZrZn2In", "space_group": "P4/mmm", "property": "orbital make-up of the electronic states", "method": {"name": "r²SCAN, with Löwdin's projections of the states", "program": "our DFT code", "known_error": "In our tests on 61 crystals, our DFT code and VASP agreed within 0.05 eV on a centre and 1 point on a share nine times in ten, but another choice of orbitals often changes a share by 10 to 60% of itself, and typically moves a centre by 0.1 eV, or by 0.3 for an early metal's d and 0.7 for a metal's p."}, "notes": ["Our DFT code projects the states on free atoms' orbitals, made orthogonal by Löwdin's method, and our own script averages over energy, so counts and shares are approximate.", "A shell's centre is the mean energy of the middle 80% of its filled states, over all its element's atoms, and its marks are the means around their 10% and 90% points. Its count includes its share of the bonds, so a formally empty shell has one too.", "In our tests against measurement (in arXiv:1505.05245 and arXiv:2007.11150), r²SCAN put the d states of Zn and Cd 1.6 to 3.2 eV too high.", "Energies are from the Fermi level, and states are counted down to −17 eV. A shell may have gaps between its marks, so its centre is a mean and needn't be a level. Weight in a distant band can pull a mark far out, and the centre too.", "Densities of states are of both spins, and are converged to about 5%, except beside narrow peaks and in dips. Those at the Fermi level are averaged over about 0.1 eV, so beside a steep edge they take in its tail.", "The rest of the states lies in shells that aren't named, such as most elements' outer s, or in no orbital, as between the atoms. Most metals' empty p shells aren't projected on, so their neighbours' counts and shares take in part of that weight.", "These states are calculated without spin–orbit coupling, which would split In 5p."], "structure": {"cell": {"a": 4.2, "c": 4.106}, "sites": [["Zr", "1a", 0, 0, 0], ["Zn", "2e", 0, 0.5, 0.5], ["In", "1c", 0.5, 0.5, 0]], "relaxed_in": "r²SCAN", "starting_structure": "a calculated one, made by putting other elements into a structure from the Materials Project or the Crystallography Open Database and relaxing it with the learned potential PET-OMat"}, "values": {"filled_shells": {"Zr 4d": {"electrons_per_atom": 3.7, "centre_eV": -1.7, "lower_mark_eV": -5.4, "upper_mark_eV": -0.4}, "Zn 3d": {"electrons_per_atom": 9.9, "centre_eV": -7.24, "lower_mark_eV": -7.5, "upper_mark_eV": -7.0}, "In 5s": {"electrons_per_atom": 1.3, "centre_eV": -5.99, "lower_mark_eV": -8.5, "upper_mark_eV": -2.7}, "In 5p": {"electrons_per_atom": 2.8, "centre_eV": -3.06, "lower_mark_eV": -6.9, "upper_mark_eV": -0.8}}, "states_at_the_fermi_level_per_eV_per_atom": 0.33, "mean_states_per_eV_per_atom_in_ranges_from_the_fermi_level": {"−1.5 to 0 eV": 0.61, "−0.3 to 0 eV": 0.36, "0 to 0.3 eV": 0.28, "0 to 1.5 eV": 0.24}, "shares_at_the_fermi_level_percent": {"Zr 4d": 70, "In 5p": 13, "Zn 3d": 1, "the rest": 15}, "states_at_the_fermi_level_per_eV_per_atom_of_its_element": {"Zr 4d": 0.92, "Zn 3d": 0.01, "In 5s": 0.006, "In 5p": 0.17}}, "ground_state": {"method": "r²SCAN", "program": "our DFT code", "energy_above_hull_meV_per_atom": 0, "magnetic_order": "none"}, "notes_on_the_results": {"notes": ["Within 1.5 eV of the Fermi level the density of states, per eV and atom and averaged over about 0.1 eV, is highest (0.79) at −1.00 eV. It stays above half of that from −2.03 to −0.33 eV, which reaches beyond those 1.5 eV. Within 1.5 eV of the Fermi level it is lowest (0.16) at +1.25 eV."]}, "run_times": {"this_property": ["Our DFT code, r²SCAN single point with density of states (4 atoms, 9×9×9 k-mesh, 16×16×16 k-mesh for the density of states): 19 s on 4 vCPUs (AMD EPYC)."]}}